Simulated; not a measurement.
{"material": "amorphous Ti₀.₉Al₀.₁O₁.₉₅ on monolayer MoS₂", "family": "amorphous insulators on monolayer channels", "design": {"channel": "MoS2", "host": "Ti", "guest": "Al", "share": 0.1, "nitrogen": 0}, "what": "one cell of amorphous Ti₀.₉Al₀.₁O₁.₉₅", "formula": "Al4Ti32O70", "method": "Quenched from the melt with the learned potential PET-MAD, which also gave the vibrations, and relaxed with its cell in r²SCAN (our DFT code). The gap with vibrations is from one snapshot, so its difference from the gap at rest is noisy. A gap is at Γ. It passes over one filled level for every 20 anions, and up to as many empty ones that are spread over fewer than ten atoms. The number of empty levels that are passed over is 0 in r²SCAN, 0 in HSE06, and in dielectric-dependent PBE0 0 at rest and 3 in the snapshot. So those four gaps may not all end on the same level. With no empty level passed over in each, and the same filled ones, the gaps would be 3.30, 4.50, 4.98 and 4.42 eV. Our DFT code is version 0.2.0, and VASP is version 6.6.1, in our patched build r10. PET-MAD gives forces in two ways, as the gradient of its energy and by a quicker direct prediction, which needn't agree with it. This cell was quenched with the gradient, and the glasses in the method's own check against measurements with the direct forces. The optical permittivity is from r²SCAN in VASP.", "check_against_measurements": {"summary": "This method failed its check, against 20 barriers for holes by photoemission on MoS₂ and WS₂ of one or more layers. A change of insulator was 1.31 eV off (root mean square), where 0.5 was allowed and predicting no change gives 1.28. The values were 1.0 eV off, and the worst, one each of TiO₂ and ZnO, 2.5 eV. Three changes of channel on silica were 0.95 eV off, against 0.57. Six conduction edges by internal photoemission were from 0.4 eV too low to 1.4 eV too high. These figures are from before hydrogen was tethered to the anions in the melt. The channel's gap, which the barrier for electrons subtracts, is unchecked, as are the density, the permittivity and the bonds.", "properties": {}}, "caveats": ["By our own rule, a cell is partly crystallised if its cations' strongest Bragg peak is over half a perfect crystal's. Glassy ones have 0.15 to 0.4 of it, and some lie between.", "The hybrid's gaps of these glasses can miss those of real films by about 2 eV either way. Silica's is 9.9 eV against a measured 8.9 (Afanas'ev and Stesmans, 2000)."], "quench_ps": 13.8, "partly_crystallised": false, "density_g_cm3": 3.25, "optical_permittivity_zz": 4.526, "gap_ev": {"r2scan": 3.296, "hse06": 4.497, "dielectric_dependent_pbe0": 4.983, "dielectric_dependent_pbe0_with_vibrations": 4.706}, "cations": {"Al": {"anions_around": 4.25, "median_bond_angstrom": 1.785}, "Ti": {"anions_around": 5.281, "median_bond_angstrom": 1.911}}, "largest_force_left_ev_angstrom": 0.043, "structure_from_learned_potential": {"lattice_angstrom": [[11.228, 0.0, 0.0], [0.0, 11.228, 0.0], [0.0, 0.0, 11.228]], "sites_fractional": [["Ti", 0.1916, 0.3157, 0.0905], ["O", 0.1737, 0.0708, 0.8464], ["O", 0.0698, 0.6584, 0.5474], ["Ti", 0.0921, 0.4234, 0.8659], ["O", 0.411, 0.0144, 0.5826], ["O", 0.4909, 0.1925, 0.2402], ["O", 0.4105, 0.644, 0.927], ["Ti", 0.9025, 0.2172, 0.2026], ["O", 0.9401, 0.2431, 0.3669], ["O", 0.4043, 0.7518, 0.4723], ["O", 0.5895, 0.9889, 0.2497], ["O", 0.9833, 0.7587, 0.1616], ["O", 0.2055, 0.8783, 0.4743], ["O", 0.1037, 0.1057, 0.412], ["Ti", 0.0711, 0.8276, 0.5862], ["Al", 0.7331, 0.9398, 0.2638], ["Ti", 0.7416, 0.6916, 0.4573], ["O", 0.8552, 0.0279, 0.3132], ["Ti", 0.2835, 0.1958, 0.8379], ["Ti", 0.5819, 0.4847, 0.7444], ["O", 0.883, 0.4736, 0.5278], ["Ti", 0.4774, 0.0046, 0.9326], ["Ti", 0.8396, 0.7064, 0.1982], ["O", 0.6443, 0.3885, 0.6377], ["O", 0.4655, 0.4142, 0.8388], ["O", 0.845, 0.6177, 0.7753], ["O", 0.7454, 0.1864, 0.1745], ["Ti", 0.8396, 0.7957, 0.7456], ["O", 0.4713, 0.4181, 0.3691], ["O", 0.4256, 0.0383, 0.0803], ["O", 0.0563, 0.9352, 0.9678], ["O", 0.6376, 0.0205, 0.0046], ["Ti", 0.7827, 0.0872, 0.7027], ["Ti", 0.1934, 0.8871, 0.8617], ["O", 0.025, 0.4725, 0.7282], ["Ti", 0.8754, 0.426, 0.3563], ["O", 0.3003, 0.2484, 0.9898], ["O", 0.3246, 0.6624, 0.1312], ["O", 0.5236, 0.493, 0.085], ["Ti", 0.9375, 0.0779, 0.4427], ["Al", 0.4345, 0.0211, 0.238], ["O", 0.2451, 0.622, 0.3569], ["Al", 0.6958, 0.874, 0.9916], ["Ti", 0.1332, 0.2744, 0.3489], ["Ti", 0.3402, 0.8739, 0.581], ["Ti", 0.2002, 0.9847, 0.3421], ["O", 0.3731, 0.2689, 0.6881], ["Ti", 0.8162, 0.5529, 0.9273], ["O", 0.5723, 0.2504, 0.0066], ["O", 0.4497, 0.5259, 0.6422], ["Ti", 0.3633, 0.7246, 0.2969], ["Ti", 0.3974, 0.2783, 0.3482], ["Ti", 0.2552, 0.6148, 0.9785], ["O", 0.8867, 0.3773, 0.1983], ["Ti", 0.9379, 0.5695, 0.6342], ["O", 0.3493, 0.8876, 0.9], ["O", 0.8407, 0.5913, 0.3263], ["O", 0.8547, 0.135, 0.5675], ["O", 0.2352, 0.526, 0.8276], ["O", 0.2687, 0.3317, 0.234], ["O", 0.3164, 0.0918, 0.3212], ["O", 0.8063, 0.8179, 0.8979], ["O", 0.5121, 0.6896, 0.2521], ["O", 0.4251, 0.107, 0.82], ["O", 0.5103, 0.2376, 0.492], ["O", 0.7561, 0.7966, 0.3274], ["O", 0.082, 0.2311, 0.1874], ["O", 0.4199, 0.7749, 0.6902], ["O", 0.2376, 0.4774, 0.5801], ["Ti", 0.5981, 0.395, 0.4734], ["O", 0.6024, 0.6584, 0.7472], ["O", 0.1016, 0.9551, 0.217], ["O", 0.631, 0.7859, 0.5318], ["O", 0.8487, 0.7145, 0.5764], ["O", 0.2085, 0.8712, 0.6928], ["O", 0.1705, 0.4701, 0.0295], ["O", 0.1913, 0.3195, 0.7749], ["O", 0.067, 0.2661, 0.9558], ["O", 0.7853, 0.6239, 0.0729], ["O", 0.3432, 0.8834, 0.2701], ["O", 0.9795, 0.9274, 0.5085], ["O", 0.6805, 0.4619, 0.8924], ["O", 0.5757, 0.897, 0.8403], ["O", 0.9431, 0.4679, 0.942], ["Ti", 0.9848, 0.9214, 0.1131], ["Ti", 0.3187, 0.4338, 0.712], ["O", 0.6304, 0.1419, 0.6972], ["O", 0.8953, 0.1155, 0.8243], ["O", 0.584, 0.7593, 0.0103], ["O", 0.1687, 0.7368, 0.9282], ["Ti", 0.6017, 0.1466, 0.1208], ["O", 0.7731, 0.9308, 0.6842], ["Ti", 0.0142, 0.1116, 0.9283], ["Ti", 0.1589, 0.5433, 0.4594], ["Ti", 0.5172, 0.6815, 0.5741], ["Al", 0.5542, 0.3958, 0.9698], ["O", 0.7935, 0.8792, 0.1256], ["O", 0.2581, 0.2803, 0.4453], ["O", 0.6236, 0.5729, 0.4863], ["O", 0.9991, 0.8242, 0.7352], ["Ti", 0.4925, 0.6457, 0.0933], ["O", 0.9387, 0.0882, 0.0769], ["O", 0.7252, 0.3676, 0.3849], ["Ti", 0.5011, 0.7562, 0.8372], ["Ti", 0.4827, 0.1583, 0.6343], ["O", 0.067, 0.4309, 0.378]]}, "structure_after_r2scan": {"lattice_angstrom": [[11.278, -0.202, -0.03], [-0.202, 11.158, -0.026], [-0.03, -0.026, 11.208]], "sites_fractional": [["Ti", 0.1942, 0.3143, 0.0873], ["O", 0.1597, 0.0678, 0.8354], ["O", 0.07, 0.6617, 0.5496], ["Ti", 0.0934, 0.4192, 0.8627], ["O", 0.4156, 0.0066, 0.5854], ["O", 0.4973, 0.1919, 0.2438], ["O", 0.4071, 0.652, 0.9242], ["Ti", 0.9016, 0.2193, 0.2011], ["O", 0.9398, 0.2448, 0.366], ["O", 0.4042, 0.7476, 0.4702], ["O", 0.59, 0.9847, 0.2549], ["O", 0.9843, 0.7685, 0.1796], ["O", 0.2064, 0.8768, 0.4755], ["O", 0.1071, 0.1119, 0.4109], ["Ti", 0.0728, 0.8311, 0.5876], ["Al", 0.7327, 0.9391, 0.2661], ["Ti", 0.7425, 0.694, 0.461], ["O", 0.8624, 0.0218, 0.3135], ["Ti", 0.2748, 0.1922, 0.8312], ["Ti", 0.5882, 0.483, 0.7421], ["O", 0.8871, 0.4718, 0.53], ["Ti", 0.4653, 0.0034, 0.9331], ["Ti", 0.8417, 0.7057, 0.204], ["O", 0.6532, 0.3869, 0.6387], ["O", 0.4657, 0.4156, 0.8358], ["O", 0.8525, 0.6224, 0.7841], ["O", 0.7467, 0.1751, 0.1778], ["Ti", 0.8423, 0.8002, 0.7479], ["O", 0.4771, 0.4181, 0.3693], ["O", 0.4285, 0.0403, 0.0866], ["O", 0.0502, 0.9346, 0.9735], ["O", 0.6311, 0.0169, 0.0025], ["Ti", 0.7805, 0.0855, 0.6979], ["Ti", 0.1765, 0.8833, 0.8611], ["O", 0.0282, 0.4772, 0.7278], ["Ti", 0.8753, 0.4251, 0.3587], ["O", 0.2984, 0.248, 0.9827], ["O", 0.3215, 0.6654, 0.1279], ["O", 0.5165, 0.4956, 0.0809], ["Ti", 0.9406, 0.081, 0.4434], ["Al", 0.4382, 0.0217, 0.2454], ["O", 0.2408, 0.6234, 0.3535], ["Al", 0.6988, 0.8775, 0.9998], ["Ti", 0.1347, 0.2803, 0.3475], ["Ti", 0.3422, 0.8637, 0.5836], ["Ti", 0.203, 0.9885, 0.3488], ["O", 0.3662, 0.2643, 0.685], ["Ti", 0.8229, 0.5458, 0.9292], ["O", 0.5755, 0.2532, 0.0089], ["O", 0.4585, 0.5148, 0.6352], ["Ti", 0.3599, 0.7264, 0.2913], ["Ti", 0.3987, 0.2779, 0.3469], ["Ti", 0.2515, 0.6165, 0.9742], ["O", 0.8839, 0.3792, 0.1986], ["Ti", 0.9395, 0.5715, 0.6372], ["O", 0.3249, 0.8997, 0.9114], ["O", 0.8427, 0.591, 0.3296], ["O", 0.8548, 0.1382, 0.5653], ["O", 0.2388, 0.5215, 0.8272], ["O", 0.2761, 0.326, 0.2293], ["O", 0.3272, 0.0924, 0.337], ["O", 0.8005, 0.8342, 0.8942], ["O", 0.5089, 0.6945, 0.2478], ["O", 0.4188, 0.1092, 0.8202], ["O", 0.5088, 0.2366, 0.4957], ["O", 0.7544, 0.7945, 0.3282], ["O", 0.0796, 0.2391, 0.1859], ["O", 0.419, 0.7586, 0.6882], ["O", 0.2414, 0.4867, 0.5816], ["Ti", 0.6004, 0.3908, 0.4758], ["O", 0.612, 0.657, 0.7412], ["O", 0.1107, 0.9695, 0.216], ["O", 0.6313, 0.7848, 0.531], ["O", 0.852, 0.7158, 0.5813], ["O", 0.2119, 0.8632, 0.6925], ["O", 0.1711, 0.4678, 0.0288], ["O", 0.1863, 0.3171, 0.7662], ["O", 0.0681, 0.2614, 0.952], ["O", 0.7979, 0.6252, 0.0701], ["O", 0.3409, 0.8856, 0.2718], ["O", 0.9849, 0.9336, 0.5111], ["O", 0.6802, 0.4612, 0.893], ["O", 0.5516, 0.9018, 0.8297], ["O", 0.9448, 0.4571, 0.9399], ["Ti", 0.9857, 0.9295, 0.1225], ["Ti", 0.3209, 0.4298, 0.7099], ["O", 0.6288, 0.1386, 0.6969], ["O", 0.889, 0.1145, 0.8228], ["O", 0.5893, 0.7575, 0.0037], ["O", 0.1556, 0.7278, 0.9252], ["Ti", 0.6, 0.145, 0.1193], ["O", 0.7735, 0.9286, 0.6763], ["Ti", 0.0094, 0.1076, 0.9251], ["Ti", 0.1583, 0.5476, 0.4627], ["Ti", 0.5157, 0.6749, 0.5681], ["Al", 0.5513, 0.3967, 0.9682], ["O", 0.7939, 0.8798, 0.1292], ["O", 0.26, 0.2909, 0.4433], ["O", 0.6277, 0.5711, 0.4848], ["O", 0.0029, 0.8353, 0.7406], ["Ti", 0.4887, 0.6489, 0.0894], ["O", 0.9377, 0.0896, 0.077], ["O", 0.7258, 0.363, 0.3866], ["Ti", 0.5115, 0.7488, 0.8321], ["Ti", 0.481, 0.1543, 0.6379], ["O", 0.0682, 0.433, 0.3778]]}, "run_times": ["r²SCAN and HSE06 on the channel in our DFT code, 2 runs (3 to 12 atoms): 8 to 30 s each on 16 vCPUs (AMD EPYC, Intel Xeon).", "melt and quench of the film with PET-MAD, 16 runs (130 atoms): 1,498 to 1,637 s each on 4 vCPUs (AMD EPYC).", "relaxation of the sheet on the film with PET-MAD and D3, 16 runs (166 atoms): 417 to 901 s each on 4 vCPUs (AMD EPYC).", "r²SCAN+rVV10 relaxation of the stack in our DFT code, 16 runs (166 atoms): 62 to 197 s each on 16 vCPUs (AMD EPYC, Intel Xeon).", "melt, quench and vibrations of the glass with PET-MAD, on its energy's gradient, 6 runs (106 atoms): 1,972 to 2,192 s each on 4 vCPUs (Intel Xeon).", "r²SCAN relaxation of the glass in our DFT code, 6 runs (106 atoms): 150 to 600 s each on 16 vCPUs (AMD EPYC).", "levels of the glass in our DFT code, once with HSE06 and twice with dielectric-dependent PBE0, 6 runs (106 atoms): 259 to 404 s each on 16 vCPUs (AMD EPYC)."]}